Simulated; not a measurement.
{"formula": "HgF", "space_group": "I4/mmm", "property": "refractive index and optical absorption", "method": {"name": "r²SCAN+rVV10 by independent particles, moved to HSE06's gap, without excitons, local fields, phonons or spin–orbit coupling", "program": "dft", "known_error": "In our tests on three crystals of molecules or rare-gas atoms the refractive index was 6 to 9% too high, partly because their relaxed cells are denser than the measured ones."}, "notes": ["If p, d or f levels of Hg form a band edge, spin–orbit coupling mixes them, which can shrink the spread between polarisations.", "The onsets rest on HSE06's gap, which is too narrow in such crystals, and leave out excitons, which lower a real edge and so take back much of that error, or reverse it. In our two tests, that gap lay 0.3 and 0.4 eV above the measured edge of absorption.", "Coordinates of k are in the reciprocal axes of the conventional cell."], "caution": "Some of these results are doubtful; see the notes after them.", "structure": {"cell": {"a": 3.592, "c": 11.017}, "sites": [["Hg", "4e", 0, 0, 0.1148], ["F", "4e", 0, 0, 0.3105]], "relaxed_in": "r²SCAN+rVV10", "starting_structure": "a measured one from the Crystallography Open Database"}, "values": {"refractive_index_at_long_wavelengths": 2.14, "electronic_permittivity": 4.6, "refractive_index_at_589_nm": 2.24, "refractive_index_at_589_nm_by_polarisation": {"across c": 2.08, "along c": 2.54}, "birefringence_at_long_wavelengths": 0.376, "birefringence_at_589_nm": 0.459, "abbe_number": null, "onset_of_direct_absorption_at_1_per_μm_eV": 3.64, "onset_above_band_gap_eV": 1.66, "onset_of_direct_absorption_at_10_per_μm_eV": 3.82, "direct_absorption_at_589_nm_per_μm": 0, "efficiency_of_an_ideal_solar_cell_0.5_μm_thick_by_direct_absorption_percent": 0.4}, "ground_state": {"method": "r²SCAN+rVV10", "program": "dft", "energy_above_hull_meV_per_atom": 0, "magnetic_order": "none"}, "notes_on_the_results": {"notes": ["Every transition is moved up by 0.76 eV, which makes the least direct gap 3.64 eV, as in HSE06. The band gap in HSE06 is 1.98 eV, and without phonons nothing is absorbed between the two.", "The transition across r²SCAN+rVV10's least direct gap, at the zone-boundary point k = (0, 0, 1), is allowed: its Kane energy 2|p|²/m is 6.45 eV, as a mean over polarisations (0.00 across c and 19 along c).", "Some polarisation reaches 1 per μm at 3.64 eV, and at 4.27 eV all of them do, a spread of 0.64 eV. By axis, it is first reached at 4.27 eV across c and 3.64 eV along c.", "Up to 11 eV, the mean ε₂, smoothed by 0.1 eV, has peaks of 8.6 at 5.1 eV, 7.1 at 6.1 eV and 2.2 at 9.5 eV.", "The mean index rises by 0.0805 from 656 to 486 nm, for an Abbe number of 15.4, which doesn't count, since with phonons the crystal would absorb some of that light across its indirect gap.", "Sunlight (AM1.5G) offers 15.1 mA/cm² above the band gap of 1.98 eV, of which a film 500 nm thick on a mirror, with no reflection at its front, absorbs 0.2 by direct transitions. With only the radiative loss of a perfect absorber with that gap, a film's efficiency would be 0.4%. With so indirect a gap a real film also absorbs with a phonon's help, as silicon does, and could be far more efficient.", "The remaining notes are on the crystal's structure and ground state.", "In our tests on crystals of molecules, so narrow a gap in r²SCAN+rVV10 was typically 25 to 40% narrower than HSE06's, which may itself be too narrow."]}, "run_times": {"this_property": ["HSE06 single point with band energies (4 atoms, 147 k-points, bands at 4 k-points): 4 s on 16 vCPUs (AMD EPYC).", "r²SCAN+rVV10 single point with independent-particle optics (4 atoms, 243 k-points, 42 bands, k·p interpolation between the k-points): 33 s on 4 vCPUs (Intel Xeon).", "r²SCAN+rVV10 single point with independent-particle optics (4 atoms, 243 k-points, 1 k-point for the optics, 8 empty bands): 12 s on 4 vCPUs (Intel Xeon).", "Together these used 4.1 vCPU-minutes."]}}